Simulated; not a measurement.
{"formula": "In2Se", "space_group": "C2/m", "property": "orbital make-up of the electronic states", "method": {"name": "r²SCAN+rVV10, with Löwdin's projections of the states", "program": "our DFT code", "known_error": "In our tests on 61 crystals, our DFT code and VASP agreed within 0.05 eV on a centre and 1 point on a share nine times in ten, but another choice of orbitals often changes a share by 10 to 60% of itself, and typically moves a centre by 0.1 eV, or by 0.3 for an early metal's d and 0.7 for a metal's p."}, "notes": ["Our DFT code projects the states on free atoms' orbitals, made orthogonal by Löwdin's method, and our own script averages over energy, so counts and shares are approximate.", "A shell's centre is the mean energy of the middle 80% of its filled states, over all its element's atoms, and its marks are the means around their 10% and 90% points. Its count includes its share of the bonds, so a formally empty shell has one too.", "Energies are from the Fermi level, and states are counted down to −17 eV. A shell may have gaps between its marks, so its centre is a mean and needn't be a level. Weight in a distant band can pull a mark far out, and the centre too.", "Densities of states are of both spins, and are converged to about 5%, except beside narrow peaks and in dips. Those at the Fermi level are averaged over about 0.1 eV, so beside a steep edge they take in its tail.", "The rest of the states lies in shells that aren't named, such as most elements' outer s, or in no orbital, as between the atoms.", "These states are calculated without spin–orbit coupling, which would split In 5p and Se 4p."], "caution": "The crystal's structure or ground state is in some doubt; see the notes after the results.", "values": {"filled_shells": {"In 5s": {"electrons_per_atom": 1.3, "centre_eV": -5.08, "lower_mark_eV": -8.1, "upper_mark_eV": -1.3}, "In 5p": {"electrons_per_atom": 1.6, "centre_eV": null, "lower_mark_eV": null, "upper_mark_eV": -1.0}, "Se 4p": {"electrons_per_atom": 4.4, "centre_eV": -3.7, "lower_mark_eV": -6.5, "upper_mark_eV": -1.7}}, "states_at_the_fermi_level_per_eV_per_atom": 0.28, "mean_states_per_eV_per_atom_in_ranges_from_the_fermi_level": {"−1.5 to 0 eV": 0.26, "−0.3 to 0 eV": 0.25, "0 to 0.3 eV": 0.25, "0 to 1.5 eV": 0.44}, "shares_at_the_fermi_level_percent": {"In 5p": 59, "In 5s": 19, "Se 4p": 13, "the rest": 9}, "states_at_the_fermi_level_per_eV_per_atom_of_its_element": {"In 5s": 0.08, "In 5p": 0.24, "Se 4p": 0.11}}, "structure": {"cell": {"a": 12.519, "b": 4.053, "c": 7.802, "beta": 125.76}, "sites": [["In", "4i", 0.0796, 0, 0.4071], ["In", "4i", 0.2318, 0, 0.2142], ["Se", "4i", 0.4083, 0, 0.1119]], "relaxed_in": "r²SCAN+rVV10", "starting_structure": "a calculated one from the Alexandria database"}, "ground_state": {"method": "r²SCAN+rVV10", "program": "our DFT code", "energy_above_hull_meV_per_atom": 55, "magnetic_order": "none"}, "notes_on_the_results": {"notes": ["Part of In 5p lies far down, among the s bands, which pull its lower mark down to −11.5 eV, and can pull its centre too, which comes out at −4.25 eV, so neither is given as a value.", "Within 1.5 eV of the Fermi level the density of states, per eV and atom and averaged over about 0.1 eV, is highest (0.66) at +1.20 eV. Within 1.5 eV of the Fermi level it is lowest (0.15) at −0.45 eV.", "The remaining notes are on the crystal's structure and ground state.", "Another structure of this formula, one from Alexandria in space group P-3m1, lies 7 meV per atom below the crystal."]}, "run_times": {"this_property": ["Our DFT code, r²SCAN+rVV10 single point with density of states (6 atoms, 10×10×10 k-mesh, 18×18×18 k-mesh for the density of states): 62 s on 16 vCPUs (AMD EPYC)."]}}